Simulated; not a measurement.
{"subject": "Diffusion of one Mg adatom on Pd(100)", "series": ["Adatoms on Pd(100), in which the adatom changes", "Mg adatoms on metals' fcc (100) faces, in which the substrate's metal changes"], "substrate": "The cell has Pd₈₀ and one adatom, in 10.96 × 10.96 Å at 90°, and is 23.2 Å high. It was cut from the fcc crystal (a = 3.875 Å in PBEsol), with close-packed rows along x, and its lowest 32 atoms are held. The clean slab was relaxed in each semilocal method, also from one random shake, which found nothing lower by over 0.02 eV. No other reconstruction was tried, whatever the real face does.", "method": {"PBEsol": "Plane-wave PAW in the DFT code, with a cutoff of 420 eV (the middle of a smooth one), 3 × 3 k-points centred on Γ, Gaussian smearing of 0.15 eV extrapolated to zero, and a dipole correction. Sites and saddles were run without spin, unless a test of each found a lower magnetic state. Each site and saddle is converged to 0.03 eV/Å on DFT's own forces, and each saddle's DFT curvature along its path is negative or nearly zero, unless a doubt says otherwise. Forces had an SCF tolerance of 1e-6 eV an atom, which is looser than the default. Each energy had the default, and the program's search for lower electronic states. In a magnetic slab that search keeps the order of the slab's moments.", "r²SCAN+rVV10": "Converged in the same way at its own lattice constant (+0.4%), with a cutoff of 450 eV. Its points began at PBEsol's, and it had no search of its own for other sites or paths.", "RPBE": "Converged in the same way at its own lattice constant (+2.7%), with a cutoff of 420 eV. Its points began at PBEsol's, and it had no search of its own for other sites or paths.", "search": "The learned potential PET-MAD-S v1.6.0, corrected to this case's 13 PBEsol points, proposed the structures. From 5 unlike places it found 1 site and traced 1 path between sites, and 2 exchanges with one surface atom, of which DFT followed the lowest if it came within about 0.6 eV of the hops. Every energy here is DFT's, but which sites a saddle joins, and the stability of each point in other directions, rest on that corrected potential.", "left_out": "The energies have no zero-point or thermal part, and no spin–orbit coupling. The cell is neutral, and the surface has no defects but those named."}, "known_errors": ["Against 87 measured barriers on flat faces, mostly of metals, r²SCAN+rVV10's median error is 26% (0.08 eV), more often too high than too low, which misses our mark of 20%. Between cases that share an adatom or a substrate and differ by over 0.1 eV, it has the right order in 169 of 186 pairs, with a mean error of 47% of the mean difference. The measurements have errors too, and those of different laboratories sometimes differ severalfold. On the 67 that all three have, the median errors are 25% in r²SCAN+rVV10, 26% in PBEsol and 19% in RPBE.", "Against 26 measured adsorption energies of metal atoms, nearly all on metals, r²SCAN+rVV10's median error is 26% (0.53 eV; always guessing the measured median gives 15%), and it binds too strongly in 21. That misses our mark of 10%.", "A harder search from other starts, begun on another potential, was made for 24 random cases of this sort. It changed none of 31 barriers by over 0.03 eV, and 2 more had a value in only one of the searches. Rearranged structures are only met by chance, and it met one over 0.1 eV below the usual search's lowest in 1 of those cases. In one its lowest site was 1.6 eV (20%) higher.", "In 15 random cases on flat metals, two more layers with a finer k-mesh and more vacuum changed barriers by a mean of 0.01 eV (2% of their mean size) and at most 0.03 eV, and adsorption energies by a mean of 0.04 eV (1% or less of their mean size) and at most 0.14 eV. In 1 case the larger cell gave no barrier. In one more the two cells' lowest sites were unlike structures, 2.8 eV apart.", "In 11 random cases on flat metals, a wider cell changed barriers by a mean of 0.01 eV (3% of their mean size) and at most 0.07 eV, and adsorption energies by a mean of 0.04 eV (1% of their mean size) and at most 0.11 eV. In one more the two cells' lowest sites were unlike structures, 1.1 eV apart."], "meanings": "An adsorption energy is from the clean slab and the free atom, and is negative where the atom binds. A barrier for hopping is the highest saddle on the lowest route that was found from the adatom's lowest site to a copy of it, less that site's energy. A structure counts as rearranged, and not as a site, if an atom of the slab has left its place, or if the adatom lies over 2 Å below where it would touch the slab from above (by covalent radii). In an exchange the adatom takes a surface atom's place, and that atom becomes the adatom. Its barrier also counts from the lowest site.", "doubts": ["Some of these results are doubtful; see the notes after them."], "energies_eV": {"barrier for hopping, in the easiest direction": {"PBEsol": 0.643, "r²SCAN+rVV10": 0.648, "RPBE": 0.614}, "barrier for exchange with a surface atom": {"PBEsol": 1.154, "r²SCAN+rVV10": 1.117, "RPBE": 0.813}, "adsorption energy": {"PBEsol": -3.363, "r²SCAN+rVV10": -3.404, "RPBE": -2.632}}, "agreement_between_methods": ["The barrier for hopping spans 0.034 eV among these 3 methods, or 5% of their mean size.", "The adsorption energy spans 0.772 eV among these 3 methods, or 25% of their mean size.", "Of the easiest hop and exchange, the easiest hop is lower in PBEsol, r²SCAN+rVV10 and RPBE.", "They agree on the sign of each energy that more than one of them gives."], "rates_per_second": {"about": "At 25, 100, 250 and 400 °C, for crossing one copy of that saddle from the site that its barrier counts from, by transition-state theory with no tunnelling or recrossing. Every method takes PBEsol's prefactors, which treat the adatom alone, on a held slab, as a quantum harmonic oscillator. The prefactors haven't been checked against measurements, and an error of 0.1 eV in a barrier changes a rate 49-fold at 25 °C and 5.6-fold at 400 °C.", "hopping, in the easiest direction": {"prefactor": "5.4e12, 5.3e12, 5.3e12, 5.3e12 (from vibrations of 5.6, 5.6 and 7.6 THz at the site, and 5.5 and 8.4 THz across the saddle)", "PBEsol": "7.2e1, 1.1e4, 3.4e6, 8.1e7", "r²SCAN+rVV10": "6.0e1, 9.4e3, 3.0e6, 7.4e7", "RPBE": "2.2e2, 2.7e4, 6.4e6, 1.3e8", "fastest_over_slowest": "3.8, 2.9, 2.1, 1.8"}, "exchange with a surface atom": {"prefactor": "5.4e12, 5.3e12, 5.3e12, 5.3e12 (assumed to be that for hopping in the easiest direction, so these rates may be tenfold off or more)", "PBEsol": "1.7e-7, 1.4e-3, 4.0e1, 1.2e4", "r²SCAN+rVV10": "7.0e-7, 4.4e-3, 9.2e1, 2.3e4", "RPBE": "9.7e-2, 5.6e1, 7.8e4, 4.3e6", "fastest_over_slowest": "5.8e5, 4.0e4, 1.9e3, 3.6e2"}}, "routes_in_PBEsol": {"barrier for hopping, in the easiest direction": "Routes of this height span the whole plane. On the corrected potential one of them has 1 move, of 2.7 Å, and advances by (0.0, 2.7) Å.", "barrier for exchange with a surface atom": "On the corrected potential the Pd atom that is pushed out ends 3.9 Å from where the adatom was."}, "sites_and_saddles_in_PBEsol": {"lowest site": {"place": "a fourfold hollow", "nearest_neighbours_A": "4 Pd at 2.57", "height_over_the_clean_slab's_outermost_atom_A": 1.67, "most_displaced_atom_of_the_slab": "Pd, by 0.06 Å", "adatom's_Bader_charge_e": 1.33, "adatom's_Hirshfeld_moment_muB": 0.0, "change_in_the_work_function_eV": -0.63, "atoms_around_the_adatom_A": "Mg 0.00 0.00 0.00; Pd -1.41 1.40 -1.64; Pd -1.41 -1.41 -1.64; Pd 1.40 1.40 -1.64; Pd 1.40 -1.41 -1.64; Pd 0.00 0.00 -3.52"}, "saddle of the hop": {"energy_over_the_lowest_site_eV": 0.643, "place": "a bridge", "nearest_neighbours_A": "2 Pd at 2.45", "height_over_the_clean_slab's_outermost_atom_A": 1.94, "most_displaced_atom_of_the_slab": "Pd, by 0.08 Å", "adatom's_Bader_charge_e": 1.19, "adatom's_Hirshfeld_moment_muB": 0.0, "change_in_the_work_function_eV": -0.8, "adatom's_rough_share_of_the_motion_along_the_path": 0.94, "atoms_around_the_adatom_A": "Mg 0.00 0.00 0.00; Pd -1.44 0.00 -1.98; Pd 1.45 0.00 -1.98; Pd -1.36 2.72 -1.89; Pd -1.36 -2.72 -1.89; Pd 1.37 2.72 -1.89; Pd 1.37 -2.72 -1.89; Pd 0.00 1.38 -3.84; Pd 0.00 -1.38 -3.84"}, "saddle of the exchange": {"energy_over_the_lowest_site_eV": 1.154, "nearest_neighbours_A": "2 Pd at 2.48, 1 Pd at 2.49, 1 Pd at 2.76, 1 Pd at 2.92", "height_over_the_clean_slab's_outermost_atom_A": 1.08, "most_displaced_atom_of_the_slab": "Pd, by 1.58 Å, with its neighbours 1 Mg at 2.49, 2 Pd at 2.50, 1 Pd at 2.80, 1 Pd at 2.84 Å", "adatom's_Bader_charge_e": 1.4, "adatom's_Hirshfeld_moment_muB": 0.0, "change_in_the_work_function_eV": -0.26, "adatom's_rough_share_of_the_motion_along_the_path": 0.41, "atoms_around_the_adatom_A": "Mg 0.00 0.00 0.00; Pd 1.99 -1.01 -1.09; Pd -1.01 1.99 -1.09; Pd -1.76 -1.76 -0.08; Pd 1.81 1.81 -1.03; Pd 0.42 0.42 -2.86; Pd -2.27 0.46 -2.89; Pd 0.46 -2.27 -2.89; Pd -0.78 -3.83 -1.08; Pd -3.83 -0.78 -1.08"}, "end of the exchange": {"nearest_neighbours_A": "1 Pd at 2.60, 1 Pd at 2.74, 2 Pd at 2.77, 2 Pd at 2.78, 1 Pd at 2.82, 2 Pd at 2.85", "height_over_the_clean_slab's_outermost_atom_A": 0.15, "most_displaced_atom_of_the_slab": "Pd, by 2.64 Å, with its neighbours 1 Pd at 2.59, 1 Mg at 2.60, 2 Pd at 2.61 Å", "place": "in the place of the atom that it pushed out", "adatom's_Bader_charge_e": 1.52, "adatom's_Hirshfeld_moment_muB": 0.0, "change_in_the_work_function_eV": -0.26, "atoms_around_the_adatom_A": "Mg 0.00 0.00 0.00; Pd -1.47 -1.47 1.55; Pd 1.32 1.32 -2.01; Pd -0.04 2.76 -0.15; Pd 2.76 -0.04 -0.15; Pd -1.40 1.31 -2.01; Pd 1.31 -1.40 -2.01; Pd -1.41 -1.41 -2.00; Pd -2.85 -0.03 -0.13; Pd -0.03 -2.85 -0.13; Pd 2.70 2.70 -0.14; Pd -2.79 2.70 -0.14; Pd 2.70 -2.79 -0.14; Pd -0.05 -0.05 -3.96; Pd -2.85 -2.85 -0.16"}}, "clean_surface": {"work_function_eV": {"PBEsol": 5.24, "r²SCAN+rVV10": 5.14, "RPBE": 4.89}, "top_layer's_d_band_centre_from_the_Fermi_level_eV": {"PBEsol": {"Pd": -1.73}}, "largest_Hirshfeld_moment_of_an_atom_muB": {"PBEsol": 0.0, "r²SCAN+rVV10": 0.47, "RPBE": 0.32}}, "free_atom": {"moment_muB": {"PBEsol": 0.0, "r²SCAN+rVV10": 0.0, "RPBE": 0.0}}, "notes_on_the_results": {"doubts": ["The clean slab is magnetic in r²SCAN+rVV10 (up to 0.47 μB on an atom) and RPBE (up to 0.32 μB on an atom), but not in PBEsol. That magnetism may be an error of the functional, which its values then carry."]}, "run_times": ["r²SCAN+rVV10 relaxation of a bulk metal in the DFT code (1 atoms): 9 s on 8 vCPUs (AMD EPYC).", "r²SCAN+rVV10 relaxation of a clean slab (80 atoms): 1,175 s on 16 vCPUs (AMD EPYC).", "PBEsol relaxation of a bulk metal in the DFT code (1 atoms): 7 s on 8 vCPUs (AMD EPYC).", "PBEsol relaxation of a clean slab, 2 runs (80 atoms): 53 to 284 s each on 16 vCPUs (AMD EPYC).", "search for sites and paths on the learned potential PET-MAD-S v1.6.0 (81 atoms): 161 s on 8 vCPUs (Intel Xeon).", "PBEsol single points that steer the search in the DFT code, 2 runs (81 atoms): 12 to 16 s each on one H100.", "search for sites and paths on the learned potential PET-MAD-S v1.6.0, corrected to the DFT points so far, 2 runs (81 atoms): 202 to 288 s each on 8 vCPUs (Intel Xeon).", "PBEsol points that settle a minimum, and its search for lower states, in the DFT code, 2 runs (81 atoms): 44 to 45 s each on one H100.", "PBEsol points that settle a saddle, and its search for lower states, in the DFT code, 2 runs (81 atoms): 44 to 46 s each on one H100.", "PBEsol single point of a clean slab, with the search for lower states, in the DFT code (80 atoms): 264 s on 16 vCPUs (AMD EPYC).", "PBEsol states of a free atom in the DFT code (1 atoms): 6 s on 8 vCPUs (AMD EPYC).", "PBEsol single points for the adatom's vibrations in the DFT code, 2 runs (81 atoms): 20 to 28 s each on one H100.", "r²SCAN+rVV10 single point of a clean slab, with the search for lower states, in the DFT code (80 atoms): 378 s on 16 vCPUs (AMD EPYC).", "r²SCAN+rVV10 states of a free atom in the DFT code (1 atoms): 36 s on 8 vCPUs (AMD EPYC).", "r²SCAN+rVV10 points that settle a minimum, and its search for lower states, in the DFT code (81 atoms): 39 s on one H100.", "r²SCAN+rVV10 points that settle a saddle, and its search for lower states, in the DFT code, 2 runs (81 atoms): 49 to 55 s each on one H100.", "RPBE relaxation of a bulk metal in the DFT code (1 atoms): 12 s on 8 vCPUs (AMD EPYC).", "RPBE relaxation of a clean slab, 2 runs (80 atoms): 61 to 484 s each on 16 vCPUs (AMD EPYC).", "RPBE single point of a clean slab, with the search for lower states, in the DFT code (80 atoms): 442 s on 16 vCPUs (AMD EPYC).", "RPBE states of a free atom in the DFT code (1 atoms): 7 s on 8 vCPUs (AMD EPYC).", "RPBE points that settle a minimum, and its search for lower states, in the DFT code (81 atoms): 34 s on one H100.", "RPBE points that settle a saddle, and its search for lower states, in the DFT code, 2 runs (81 atoms): 44 s each on one H100."]}